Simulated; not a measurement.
{"formula": "Sr2Ag2Ga", "space_group": "C2/m", "property": "relaxed structure and formation energy", "method": {"name": "r²SCAN", "program": "dft", "known_error": "On alloys and other crystals with few anions or none in our tests, it missed measured formation enthalpies by 0.05 eV per atom and volumes by 1.5% on average. Its competing phases and elements may have used any of our builds. Put on one zero, their energies agreed within 0.13 meV per atom in nine of ten, but about one magnetic run in fifty ended in another state."}, "notes": ["A learned potential took the relaxation's first steps, and DFT finished it. No distortion of lower symmetry was looked for, except any that an order of spins or orbitals brings, so the crystal may be unstable against one.", "The hull is built from a list of measured and predicted phases of these elements, in the same method. Most of those were relaxed by a learned potential and then loosely by DFT, which in a few left the potential's cell as it was.", "In our tests the cohesive energies of 22 transition metals missed by 0.4 eV per atom on average, and a compound carries its elements' errors in proportion.", "The states at the Fermi level are averaged over about 0.1 eV.", "A label such as Sr1 counts that element's sites, in the structure's order.", "The formation energy is relative to fcc Sr (ferromagnetic in r²SCAN, unlike the real metal; the moments lower that metal by about 8 meV per Sr atom), fcc Ag and α-Ga.", "Our list of phases has no other structure of this formula, so none was compared."], "values": {"formation_energy_eV_per_atom": -0.325, "energy_above_hull_meV_per_atom": 57, "cohesive_energy_eV_per_atom": 2.76, "band_gap_eV": 0.0, "states_at_fermi_level_per_eV_per_atom": 0.63, "unenhanced_sommerfeld_coefficient_mJ_per_K2_per_mol_of_atoms": 1.49, "density_g_per_cm3": 5.53, "volume_Å3_per_atom": 27.65, "magnetic_order": "none", "dimensions_of_bonding": 3, "is_polar": false, "nearest_neighbours_Å": {"Ag–Ga": 2.67, "Sr–Ag": 3.28}, "neighbours": {"Sr1": "7 Ag at 3.28 to 3.56 Å, 4 Ga (2 at 3.33, 1 at 3.38 and 1 at 3.40 Å) and 4 Sr (1 at 3.87, 1 at 4.04 and 2 at 4.07 Å)", "Sr2": "6 Ag at 3.29 to 3.50 Å, 2 Ga at 3.53 Å and 6 Sr at 4.01 to 4.19 Å", "Ag1": "3 Ga (2 at 2.67 and 1 at 2.85 Å), 1 Ag at 3.13 Å and 6 Sr at 3.28 to 3.56 Å", "Ag2": "1 Ga at 2.76 Å, 1 Ag at 2.83 Å (Ga–Ag–Ag 122°) and 7 Sr at 3.29 to 3.50 Å", "Ga": "4 Ag (2 at 2.67, 1 at 2.76 and 1 at 2.85 Å) and 6 Sr at 3.33 to 3.53 Å"}, "shortest_distances_of_other_pairs_Å": {"Ga–Ga": 3.92}, "lowest_mixture_of_other_formulas": [{"formula": "SrAg", "space_group": "Pnma", "share_of_atoms": 0.4, "formation_energy_eV_per_atom": -0.289, "structure_is_from": "the Materials Project"}, {"formula": "SrAg2", "space_group": "Imma", "share_of_atoms": 0.3, "formation_energy_eV_per_atom": -0.287, "structure_is_from": "the Materials Project"}, {"formula": "SrGa2", "space_group": "P6/mmm", "share_of_atoms": 0.3, "formation_energy_eV_per_atom": -0.602, "structure_is_from": "the Materials Project"}], "energy_above_that_mixture_meV_per_atom": 57}, "structure": {"cell": {"a": 11.457, "b": 4.696, "c": 11.644, "beta": 118.04}, "sites": [["Sr", "4i", 0.0131, 0, 0.3401], ["Sr", "4i", 0.1962, 0, 0.1167], ["Ag", "4i", 0.3459, 0, 0.4411], ["Ag", "4i", 0.497, 0, 0.1203], ["Ga", "4i", 0.2742, 0, 0.6444]], "relaxed_in": "r²SCAN", "before_relaxation": {"source": "a calculated one from the Alexandria database", "space_group": "C2/m", "cell": {"a": 11.532, "b": 4.734, "c": 11.685, "beta": 117.85}, "sites": [["Sr", "4i", 0.0117, 0, 0.3389], ["Sr", "4i", 0.1948, 0, 0.1157], ["Ag", "4i", 0.3484, 0, 0.4403], ["Ag", "4i", 0.4934, 0, 0.12], ["Ga", "4i", 0.2764, 0, 0.6443]]}}, "notes_on_the_results": {"notes": ["No lower state came from starting with parallel spins."]}, "run_times": {"relaxation_and_ground_state": ["The learned potential PET-MAD, first guess at the structure, which DFT may not use (10 atoms): 12 s on 4 vCPUs (AMD EPYC).", "r²SCAN single point, 2 runs (10 atoms): 15 s (128 k-points, light settings) and 39 s (40 k-points, spin-polarised) on 4 vCPUs (AMD EPYC).", "r²SCAN single point, 3 runs (10 atoms): from 10 s (128 k-points, spin-polarised, light settings) to 19 s (450 k-points) on 16 vCPUs (AMD EPYC), summing to 43 s.", "r²SCAN relaxation (10 atoms, 128 k-points, 5 steps): 12 s on 16 vCPUs (AMD EPYC).", "r²SCAN single point with band energies (10 atoms, 196 k-points, bands at 278 k-points): 27 s on 16 vCPUs (AMD EPYC).", "Together these used 26 vCPU-minutes."]}}